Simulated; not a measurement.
{"material": "amorphous La₀.₆Ca₀.₄O₁.₃ on GaN", "family": "amorphous insulators on GaN and silicon carbide", "design": {"channel": "GaN", "host": "La", "guest": "Ca", "share": 0.4, "nitrogen": 0}, "what": "one cell of amorphous La₀.₆Ca₀.₄O₁.₃", "formula": "Ca17La26O56", "method": "Quenched from the melt with the learned potential PET-MAD, which also gave the vibrations, and relaxed with its cell in r²SCAN (our DFT code). The gap with vibrations is from one snapshot, so its difference from the gap at rest is noisy. A gap is at Γ. It passes over one filled level for every 20 anions, and up to as many empty ones that are spread over fewer than ten atoms. The optical permittivity is from r²SCAN in VASP.", "check_against_measurements": {"summary": "Barriers for holes were compared with 18 photoemission values from three groups, mostly of simple oxides on GaN. A change of insulator within one group's values was 0.63 eV off, against 1.03 eV for predicting no change, but among the metal oxides alone it was hardly better than predicting no change. Barriers for electrons failed the same check (1.6 eV off, no better than no change), and oxynitrides, the interface's own dipole and the other properties are unchecked.", "properties": {"barrier for holes": {"bar": "missed, with an error in a change of 0.63 eV, where 0.5 was allowed and predicting no change gives 1.03", "least_change_taken_as_resolved": "0.65 eV"}}, "failed": {"barrier for electrons": "an error in a change of 1.63 eV, against a bar of 0.50 and 1.60 for predicting no change"}}, "known_limit": "Against 12 measured cases on GaN and SiC, ten of this method's conduction edges were within about 0.8 eV, as often high as low. MgO's was about 3 eV too low, and that of an oxide of Al and Ti 1.5 eV too high. So a change in the barrier for electrons between insulators was no better than predicting none.", "caveats": ["By our own rule, a cell is partly crystallised if its cations' strongest Bragg peak is over half a perfect crystal's. Glassy ones have 0.15 to 0.4 of it, and some lie between.", "The hybrid's gaps of these glasses can miss those of real films by about 2 eV either way. Silica's is 9.9 eV against a measured 8.9 (Afanas'ev and Stesmans, 2000), and MgO's barriers on GaN are 2.3 eV for holes and 0.1 for electrons, against a measured 1.2 and 2.8 (Supardan and colleagues, 2019)."], "quench_ps": 13.8, "partly_crystallised": false, "density_g_cm3": 4.736, "optical_permittivity_zz": 3.701, "gap_ev": {"r2scan": 3.297, "hse06": 4.22, "dielectric_dependent_pbe0": 5.117, "dielectric_dependent_pbe0_with_vibrations": 5.045}, "cations": {"Ca": {"anions_around": 5.412, "median_bond_angstrom": 2.361}, "La": {"anions_around": 6.0, "median_bond_angstrom": 2.452}}, "largest_force_left_ev_angstrom": 0.053, "structure_from_learned_potential": {"lattice_angstrom": [[12.344, 0.0, 0.0], [0.0, 12.344, 0.0], [0.0, 0.0, 12.344]], "sites_fractional": [["Ca", 0.8001, 0.6629, 0.3655], ["Ca", 0.742, 0.8443, 0.8732], ["Ca", 0.0766, 0.5417, 0.9073], ["La", 0.9026, 0.1476, 0.5842], ["La", 0.6347, 0.6991, 0.137], ["O", 0.6705, 0.5325, 0.5579], ["O", 0.0343, 0.2297, 0.8005], ["Ca", 0.8905, 0.0673, 0.8375], ["O", 0.6907, 0.7368, 0.722], ["O", 0.4196, 0.523, 0.5343], ["O", 0.3922, 0.442, 0.3185], ["O", 0.0987, 0.5814, 0.0935], ["O", 0.2924, 0.2829, 0.6296], ["Ca", 0.2587, 0.3175, 0.236], ["O", 0.7856, 0.7965, 0.2102], ["O", 0.1427, 0.4481, 0.3294], ["O", 0.81, 0.3012, 0.5078], ["O", 0.3679, 0.7603, 0.884], ["La", 0.0624, 0.6617, 0.5808], ["O", 0.0635, 0.2893, 0.5376], ["La", 0.225, 0.6012, 0.2194], ["O", 0.9917, 0.5105, 0.7291], ["Ca", 0.4286, 0.8483, 0.0279], ["O", 0.5964, 0.8013, 0.9767], ["La", 0.1173, 0.3764, 0.7039], ["O", 0.5102, 0.5706, 0.0566], ["La", 0.3347, 0.6011, 0.683], ["La", 0.6768, 0.3474, 0.6401], ["O", 0.5236, 0.2337, 0.7188], ["O", 0.7121, 0.7939, 0.4661], ["La", 0.8709, 0.3401, 0.8744], ["O", 0.5693, 0.06, 0.3506], ["O", 0.015, 0.3872, 0.9838], ["La", 0.4353, 0.1719, 0.5712], ["O", 0.6393, 0.3162, 0.2378], ["La", 0.1789, 0.9069, 0.0762], ["La", 0.8158, 0.6001, 0.6773], ["La", 0.0877, 0.21, 0.9974], ["O", 0.7825, 0.0467, 0.4909], ["O", 0.2414, 0.4826, 0.8249], ["La", 0.3425, 0.5884, 0.9694], ["O", 0.5992, 0.105, 0.9748], ["O", 0.5638, 0.2885, 0.49], ["La", 0.1728, 0.1343, 0.5022], ["Ca", 0.4126, 0.0885, 0.2708], ["Ca", 0.0259, 0.4246, 0.1651], ["La", 0.7224, 0.1861, 0.0868], ["O", 0.44, 0.7551, 0.6596], ["La", 0.418, 0.1534, 0.9986], ["O", 0.909, 0.5469, 0.2522], ["O", 0.2677, 0.2081, 0.8933], ["Ca", 0.3827, 0.3467, 0.81], ["O", 0.184, 0.9431, 0.8794], ["O", 0.0399, 0.8205, 0.1512], ["O", 0.2981, 0.0356, 0.6337], ["O", 0.7381, 0.3589, 0.0156], ["O", 0.9737, 0.6865, 0.9137], ["La", 0.979, 0.1453, 0.2551], ["La", 0.4836, 0.4016, 0.1513], ["La", 0.177, 0.0923, 0.7696], ["O", 0.7878, 0.2193, 0.7404], ["O", 0.8967, 0.9123, 0.9365], ["O", 0.7472, 0.9817, 0.7597], ["O", 0.4005, 0.2304, 0.162], ["O", 0.1062, 0.2614, 0.1712], ["Ca", 0.5877, 0.706, 0.5646], ["La", 0.5589, 0.4692, 0.4132], ["Ca", 0.3107, 0.8597, 0.7386], ["La", 0.9538, 0.4148, 0.4184], ["O", 0.3561, 0.9985, 0.1083], ["O", 0.928, 0.764, 0.6633], ["O", 0.1783, 0.7401, 0.702], ["La", 0.0256, 0.8302, 0.8144], ["O", 0.1836, 0.52, 0.5815], ["O", 0.484, 0.3415, 0.9653], ["O", 0.7491, 0.5918, 0.052], ["O", 0.3083, 0.7345, 0.1149], ["O", 0.023, 0.0882, 0.4244], ["Ca", 0.767, 0.4476, 0.1866], ["Ca", 0.5319, 0.7237, 0.8164], ["Ca", 0.7187, 0.935, 0.3468], ["La", 0.6959, 0.1955, 0.3757], ["O", 0.6542, 0.5699, 0.2854], ["O", 0.9117, 0.5809, 0.4985], ["O", 0.0581, 0.0476, 0.1056], ["O", 0.0126, 0.02, 0.7007], ["O", 0.89, 0.3133, 0.2684], ["O", 0.8039, 0.0685, 0.2232], ["Ca", 0.6431, 0.1187, 0.8007], ["Ca", 0.8978, 0.937, 0.1157], ["O", 0.4702, 0.5425, 0.8171], ["Ca", 0.7873, 0.8851, 0.6094], ["La", 0.28, 0.4108, 0.4677], ["La", 0.6229, 0.4812, 0.9278], ["La", 0.9314, 0.6772, 0.1005], ["O", 0.3048, 0.1949, 0.3925], ["O", 0.743, 0.4571, 0.7833], ["O", 0.299, 0.4691, 0.1175], ["O", 0.8819, 0.1767, 0.9859]]}, "structure_after_r2scan": {"lattice_angstrom": [[12.402, -0.079, -0.024], [-0.079, 11.921, 1.01], [-0.024, 1.01, 12.391]], "sites_fractional": [["Ca", 0.7714, 0.6368, 0.3834], ["Ca", 0.8081, 0.7671, 0.8803], ["Ca", 0.0545, 0.5342, 0.9092], ["La", 0.8997, 0.0977, 0.6173], ["La", 0.6385, 0.7246, 0.1032], ["O", 0.681, 0.5035, 0.5236], ["O", 0.0418, 0.1831, 0.8563], ["Ca", 0.9334, 0.0179, 0.885], ["O", 0.7059, 0.691, 0.7407], ["O", 0.431, 0.5533, 0.514], ["O", 0.3723, 0.4679, 0.3016], ["O", 0.0704, 0.5894, 0.0825], ["O", 0.3185, 0.3688, 0.6596], ["Ca", 0.2538, 0.3228, 0.2554], ["O", 0.772, 0.7952, 0.2244], ["O", 0.128, 0.4443, 0.3172], ["O", 0.8291, 0.2751, 0.5228], ["O", 0.3756, 0.8301, 0.8427], ["La", 0.0657, 0.7178, 0.4669], ["O", 0.106, 0.3038, 0.5573], ["La", 0.2167, 0.6057, 0.2042], ["O", 0.9775, 0.4405, 0.7673], ["Ca", 0.4195, 0.8997, 0.992], ["O", 0.6294, 0.8538, 0.9266], ["La", 0.1293, 0.3563, 0.7322], ["O", 0.5114, 0.6163, 0.0128], ["La", 0.3237, 0.6295, 0.6403], ["La", 0.6984, 0.3145, 0.6489], ["O", 0.5573, 0.2001, 0.7551], ["O", 0.7006, 0.763, 0.4767], ["La", 0.8612, 0.2952, 0.8956], ["O", 0.59, 0.0741, 0.3063], ["O", 0.0059, 0.358, 0.0035], ["La", 0.4314, 0.2209, 0.6268], ["O", 0.609, 0.3211, 0.2543], ["La", 0.1385, 0.8837, 0.0742], ["La", 0.8643, 0.5827, 0.6802], ["La", 0.1206, 0.2075, 0.0255], ["O", 0.7687, 0.0233, 0.5033], ["O", 0.2241, 0.5307, 0.8156], ["La", 0.3331, 0.6394, 0.9369], ["O", 0.5407, 0.062, 0.0197], ["O", 0.57, 0.2654, 0.4943], ["La", 0.1706, 0.1281, 0.5213], ["Ca", 0.4706, 0.1945, 0.3386], ["Ca", 0.01, 0.4089, 0.1714], ["La", 0.6649, 0.1688, 0.123], ["O", 0.4615, 0.7734, 0.6295], ["La", 0.4026, 0.183, 0.0156], ["O", 0.882, 0.5287, 0.2688], ["O", 0.2631, 0.2519, 0.8828], ["Ca", 0.3745, 0.4078, 0.826], ["O", 0.1045, 0.9151, 0.8906], ["O", 0.0869, 0.7501, 0.2494], ["O", 0.3123, 0.0727, 0.6601], ["O", 0.7305, 0.3518, 0.0283], ["O", 0.9506, 0.6701, 0.8178], ["La", 0.9705, 0.1237, 0.2738], ["La", 0.4722, 0.4413, 0.1382], ["La", 0.2037, 0.0692, 0.8197], ["O", 0.8057, 0.1749, 0.7593], ["O", 0.9103, 0.8466, 0.0092], ["O", 0.8694, 0.9226, 0.7489], ["O", 0.3883, 0.2453, 0.177], ["O", 0.1089, 0.2438, 0.2016], ["Ca", 0.5877, 0.6506, 0.5867], ["La", 0.5467, 0.4659, 0.4032], ["Ca", 0.3413, 0.8897, 0.6655], ["La", 0.9604, 0.4062, 0.4289], ["O", 0.2764, 0.0221, 0.0085], ["O", 0.9462, 0.7736, 0.5872], ["O", 0.1966, 0.7936, 0.6115], ["La", 0.0466, 0.8298, 0.7295], ["O", 0.1775, 0.5757, 0.5288], ["O", 0.4915, 0.3626, 0.9708], ["O", 0.7591, 0.6181, 0.0343], ["O", 0.2956, 0.7607, 0.0772], ["O", 0.0123, 0.0886, 0.4504], ["Ca", 0.7505, 0.4433, 0.1825], ["Ca", 0.5431, 0.7585, 0.7994], ["Ca", 0.6986, 0.9226, 0.3535], ["La", 0.7246, 0.193, 0.3902], ["O", 0.6268, 0.5681, 0.2494], ["O", 0.9297, 0.5753, 0.492], ["O", 0.0271, 0.0381, 0.1094], ["O", 0.08, 0.0403, 0.6787], ["O", 0.878, 0.2945, 0.2814], ["O", 0.796, 0.0655, 0.2403], ["Ca", 0.6571, 0.059, 0.8723], ["Ca", 0.8468, 0.9583, 0.1177], ["O", 0.4672, 0.5742, 0.7958], ["Ca", 0.7784, 0.847, 0.6054], ["La", 0.267, 0.4331, 0.4697], ["La", 0.6363, 0.4993, 0.9053], ["La", 0.9283, 0.6876, 0.1468], ["O", 0.317, 0.2371, 0.4343], ["O", 0.7449, 0.4279, 0.7813], ["O", 0.2949, 0.4943, 0.085], ["O", 0.7877, 0.1038, 0.992]]}, "run_times": ["r²SCAN and HSE06 on the channel's crystal in our DFT code (4 atoms): 11 s on 16 vCPUs (Intel Xeon).", "melt, quench and vibrations of the glass with PET-MAD, 6 runs (99 atoms): 762 to 4,415 s each on 4 vCPUs (AMD EPYC, Intel Xeon).", "r²SCAN relaxation of the glass in our DFT code, 6 runs (99 atoms): 246 to 858 s each on 16 vCPUs (AMD EPYC, Intel Xeon).", "levels of the glass in our DFT code, once with HSE06 and twice with dielectric-dependent PBE0, 6 runs (99 atoms): 327 to 1,084 s each on 16 vCPUs (AMD EPYC, Intel Xeon).", "melt and quench of the insulator on the channel with PET-MAD, 10 runs (276 atoms): 715 to 1,442 s each on 16 vCPUs (AMD EPYC, Intel Xeon).", "r²SCAN relaxation of the stack in our DFT code, 10 runs (366 atoms): 566 to 914 s each on 16 vCPUs (AMD EPYC, Intel Xeon)."]}